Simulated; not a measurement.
{"material": "amorphous Ta₅₂Si₂₈Hf₂₀ oxide", "nominal_atomic_percent": {"Hf": 6.13, "O": 69.33, "Si": 8.59, "Ta": 15.95}, "how_its_cells_were_made": "The learned potential PET-MAD-S 1.6 cooled 6 melts of about 100 atoms (starting temperature 4200 to 4500 K) at 93 to 99 K/ps, with its pressure corrected to DFT's, to 45% of their starting temperature, and then to 300 K in a few ps. VASP, in r²SCAN+rVV10 without spin, then relaxed each glass's atoms and volume at 0 K. Springs kept the hot anions from pairing. So fast a quench leaves more disorder than a real glass has, and the composition may really crystallise or unmix.", "cell": "Number 6 of 6. One cell's values scatter about the glass's.", "atoms_in_the_cell": {"Hf": 6, "O": 70, "Si": 9, "Ta": 16}, "structure": {"method": "A learned potential's quench, last relaxed in r²SCAN+rVV10 by our DFT code.", "cubic_cell_side_angstrom": 11.165, "positions_angstrom": {"Hf": [[6.14, 3.78, 9.52], [8.59, 9.84, 3.55], [6.59, 7.19, 10.37], [6.86, 7.78, 5.86], [3.66, 8.7, 9.77], [8.36, 0.08, 6.87]], "O": [[7.66, 2.71, 10.21], [4.63, 7.45, 2.53], [8.16, 3.8, 5.76], [3.68, 4.12, 0.93], [5.11, 4.96, 2.71], [9.84, 1.59, 6.59], [7.1, 8.39, 3.72], [2.94, 8.68, 4.26], [9.35, 6.73, 1.65], [2.37, 0.41, 3.11], [6.95, 10.71, 2.53], [3.17, 2.1, 7.54], [7.61, 10.78, 8.59], [2.49, 9.02, 1.62], [6.21, 6.08, 5.04], [6.38, 2.34, 1.95], [9.6, 9.35, 1.95], [4.5, 2.67, 9.91], [10.25, 10.12, 7.17], [0.67, 3.24, 7.22], [2.16, 2.22, 5.13], [5.74, 9.09, 9.48], [1.08, 5.91, 8.01], [9.58, 1.65, 0.67], [6.88, 6.03, 0.97], [0.75, 9.26, 9.0], [0.79, 7.91, 6.09], [1.39, 0.19, 7.63], [8.06, 9.5, 5.92], [5.01, 0.3, 8.63], [4.64, 7.59, 0.0], [6.21, 3.67, 7.59], [3.89, 1.27, 0.97], [3.2, 10.41, 10.54], [9.98, 8.66, 4.43], [8.78, 6.96, 6.25], [2.28, 7.29, 9.86], [10.77, 5.74, 10.1], [9.07, 0.39, 4.51], [3.02, 10.95, 5.61], [2.75, 4.48, 6.36], [3.24, 7.28, 6.64], [8.05, 4.91, 3.05], [10.54, 2.76, 4.52], [10.62, 0.34, 9.45], [11.1, 5.27, 5.57], [5.31, 9.07, 5.88], [6.88, 8.57, 0.79], [0.8, 10.94, 0.83], [7.02, 1.4, 6.45], [3.3, 9.66, 7.96], [4.62, 10.32, 1.99], [9.68, 4.68, 7.86], [2.69, 6.3, 1.41], [10.4, 3.04, 10.01], [6.38, 0.21, 10.86], [8.43, 7.67, 9.74], [1.93, 3.96, 9.82], [7.54, 5.36, 9.49], [10.26, 7.49, 8.1], [6.79, 7.12, 7.78], [11.03, 8.1, 0.1], [1.28, 2.42, 0.82], [5.19, 5.39, 10.41], [5.81, 3.18, 4.99], [2.19, 6.17, 4.26], [1.98, 1.31, 9.9], [0.47, 0.3, 4.86], [0.45, 7.63, 2.59], [8.96, 4.3, 0.72]], "Si": [[2.04, 0.67, 4.67], [9.04, 2.97, 10.99], [0.17, 10.6, 8.34], [8.32, 5.51, 1.56], [10.33, 1.24, 5.04], [10.37, 7.98, 1.58], [6.79, 2.97, 6.27], [2.22, 2.98, 6.56], [6.21, 10.67, 9.38]], "Ta": [[3.49, 9.11, 6.01], [0.12, 1.23, 11.07], [8.56, 6.45, 8.3], [0.32, 4.4, 9.01], [1.82, 6.13, 6.12], [5.83, 0.76, 1.4], [2.3, 7.47, 2.84], [6.4, 4.63, 3.93], [10.18, 8.36, 6.22], [3.08, 0.51, 8.55], [2.99, 2.82, 11.04], [4.51, 5.86, 1.07], [0.46, 7.46, 9.61], [10.11, 3.84, 6.09], [2.67, 10.82, 1.38], [5.89, 8.84, 2.26]]}}, "density": {"method": "The volume that VASP's r²SCAN+rVV10 gave after the learned potential's quench.", "known_error": "It was 4% from the measured density (root mean square) in 45 oxide glasses and dense films.", "g_per_cm3": 6.37}, "thermal_conductivity": {"method": "Calculated by the harmonic theory of Allen and Feldman, in r²SCAN+rVV10 without spin, by our plane-wave PAW DFT code. That relaxed the cell's atoms again at its volume, to 0.003 eV/Å, and found its force constants by perturbation theory, at 500 eV and Γ. They were interpolated to 4×4×4 wavevectors, with the long-ranged forces of the Born charges. A mode's diffusivity sums its couplings to the others by the heat flux, and we gave that sum's delta function a Gaussian's standard deviation of 1.2 meV, which is four spacings of the lower half of the modes. The modes have Bose–Einstein statistics, and the structure is frozen at every temperature. Anharmonicity, the long free paths of sound waves, any electrons' heat and a film's interfaces are left out.", "known_error": "It usually reads low, and it failed its check on films. For about 55 bulk oxide glasses at room temperature, it gave a median 0.8 of the measured value, and 0.65 to 1.1 for eight in ten. About a quarter of those were measured as diffusivities, which we multiplied by our own heat capacities. For 19 oxide and nitride films the median was 0.8 too, but that range was 0.5 to 1.6, and it predicted the changes between one laboratory's films no better than assuming none. In–Zn and In–Ga–Zn oxides read 0.45 to 0.75, and no oxide of Hf or Zr could be checked. Other temperatures are nearly unchecked, and the cold values can be much lower still, as Si₃N₄'s was at 100 K.", "at_300_k_w_per_m_k": 0.607, "along_x_y_and_z_at_300_k_w_per_m_k": [0.589, 0.638, 0.594], "by_temperature_w_per_m_k": {"100 K": 0.328, "150 K": 0.429, "200 K": 0.504, "250 K": 0.562, "300 K": 0.607, "400 K": 0.669, "500 K": 0.708, "600 K": 0.732}}, "dielectric_response": {"method": "Perturbation theory in r²SCAN+rVV10 by our DFT code, on a shifted 2×2×2 mesh, with the ions' part from the harmonic modes at Γ. One soft mode can dominate that part in a cell.", "known_error": "These weren't themselves checked against measurements. In 356 oxide cells both constants were a median 2% above those of a method in VASP, whose static constant erred by about 25% against measured oxides. That one was 1.6 to 1.8 times too high for five of nine films with much La or Zr, and only 0.4 to 0.6 of the four highest measured constants, those of Nb₂O₅, SrTa₂O₆, LaLuO₃ and a bismuth borate.", "electronic_dielectric_constant": 3.6, "static_dielectric_constant": 13.5, "mean_born_charges_e": {"Hf": 4.93, "O": -2.22, "Si": 3.8, "Ta": 5.72}}, "run_times": ["r²SCAN+rVV10 relaxation, perturbation theory with a field and Allen–Feldman sums in our DFT code (101 atoms): 624 s on 16 vCPUs (AMD EPYC)."]}